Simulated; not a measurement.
{"formula": "Na3I2Br", "space_group": "Immm", "property": "orbital make-up of the electronic states", "method": {"name": "r²SCAN+rVV10, with Löwdin's projections of the states", "program": "our DFT code", "known_error": "In our tests on 61 crystals, our DFT code and VASP agreed within 0.05 eV on a centre and 1 point on a share nine times in ten, but another choice of orbitals often changes a share by 10 to 60% of itself, and typically moves a centre by 0.1 eV, or by 0.3 for an early metal's d and 0.7 for a metal's p."}, "notes": ["Our DFT code projects the states on free atoms' orbitals, made orthogonal by Löwdin's method, and our own script averages over energy, so counts and shares are approximate.", "A shell's centre is the mean energy of the middle 80% of its filled states, over all its element's atoms, and its marks are the means around their 10% and 90% points. Its count includes its share of the bonds, so a formally empty shell has one too.", "Energies are from the valence-band top, and states are counted down to −17 eV. A shell may have gaps between its marks, so its centre is a mean and needn't be a level. Weight in a distant band can pull a mark far out, and the centre too.", "The shares of the highest filled and the lowest empty state are means over any states that are degenerate with them. Those within 0.3 eV can differ, since a flatter band nearby can outweigh that state.", "These states are calculated without spin–orbit coupling, which would split Br 4p and I 5p.", "The remaining notes are on the crystal's structure and ground state.", "The gap of a halide in r²SCAN+rVV10 is typically 25 to 35% too narrow, by our tests.", "With spin–orbit coupling a gap in r²SCAN+rVV10 is usually too narrow, so it needn't be nearer the real one than the gap without."], "caution": "Some of these results are doubtful; see the notes after them.", "structure": {"cell": {"a": 4.403, "b": 6.257, "c": 13.24}, "sites": [["Na", "2a", 0, 0, 0], ["Na", "4i", 0, 0, 0.347], ["I", "4j", 0.5, 0, 0.1685], ["Br", "2d", 0.5, 0, 0.5]], "relaxed_in": "r²SCAN+rVV10", "starting_structure": "a calculated one from the Alexandria database"}, "values": {"filled_shells": {"I 5p": {"electrons_per_atom": 5.7, "centre_eV": -0.99, "lower_mark_eV": -2.1, "upper_mark_eV": -0.3}, "Br 4p": {"electrons_per_atom": 5.7, "centre_eV": -1.61, "lower_mark_eV": -2.2, "upper_mark_eV": -0.8}}, "shares_within_0.3_eV_of_the_valence_band_top_percent": {"I 5p": 93, "Br 4p": 6, "the rest": 1}, "shares_within_0.3_eV_of_the_conduction_band_bottom_percent": {"I 5p": 2, "Br 4p": 1, "the rest": 97}, "shares_of_the_highest_filled_state_percent": {"I 5p": 100}, "shares_of_the_lowest_empty_state_percent": {"the rest": 100}}, "ground_state": {"method": "r²SCAN+rVV10", "program": "our DFT code", "energy_above_hull_meV_per_atom": 11, "magnetic_order": "none"}, "notes_on_the_results": {"notes": ["The rest of the states lies in shells that aren't named, such as most elements' outer s, or in no orbital, as between the atoms. At the conduction-band bottom it is so large that the named shells are a poor description. Most metals' empty p shells aren't projected on, so their neighbours' counts and shares take in part of that weight."]}, "run_times": {"this_property": ["Our DFT code, r²SCAN+rVV10 single point with density of states (6 atoms, 6×6×6 k-mesh, 13×13×13 k-mesh for the density of states): 9 s on 16 vCPUs (AMD EPYC)."]}}